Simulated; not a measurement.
{"formula": "HoN", "space_group": "Fm-3m", "property": "relaxed structure and ground state", "method": {"name": "AM05", "program": "VASP 6.6.1", "in_general": "The crystal is relaxed with density functional theory in VASP, a plane-wave PAW code, using AM05, a GGA functional, with spin. DFT starts from a learned potential's guess (PET-MAD or PET-OMat) where that lies near the starting structure, and from the starting structure too where the guess goes far. A few collinear magnetic orders are tried wherever a moment survives, and the relaxation keeps the starting symmetry unless such an order lowers it. All this is at 0 K, for perfectly ordered crystals, without zero-point energy, spin–orbit coupling, a Hubbard U or long-range dispersion forces. VASP gives the energies, forces and stresses, and our own optimiser moves the atoms and the cell, with the stress corrected for the finite cutoff.", "caveats": ["Holding 4f in the core can leave false steps in formation energy against La and Lu, which keep it in the valence. We haven't measured them in AM05. A frozen 4f shell overstates the lanthanides' contraction. In our r²SCAN tests against measured cells, insulators' volumes were typically 2% too large with Pr or Nd and 1 to 2% too small with Dy to Tm, against 0.5% too large with Y, La or Lu.", "H₂ and N₂ may have been run in smaller boxes in this functional, which moves their energies by about 4 and 3 meV per atom.", "Our PAW files hold the 4f electrons of Ho in the core, as those of a trivalent ion, so its 4f moments and levels are left out unless a method treats that shell by name."]}, "notes": ["Ho is calculated as trivalent, with its 4f electrons held in the core, so their moment and levels are left out.", "Holding 4f in the core can leave false steps in formation energy against La and Lu, which keep it in the valence. We haven't measured them in AM05. A frozen 4f shell overstates the lanthanides' contraction. In our r²SCAN tests against measured cells, insulators' volumes were typically 2% too large with Pr or Nd and 1 to 2% too small with Dy to Tm, against 0.5% too large with Y, La or Lu."], "values": {"volume_Å3_per_atom": 14.0, "density_g_per_cm3": 10.61, "formation_energy_eV_per_atom": -1.773, "band_gap_eV": 0.0, "magnetic_order_without_4f_moments": "none"}, "structure": {"cell": {"a": 4.82}, "sites": [["Ho", "4a", 0, 0, 0], ["N", "4b", 0.5, 0.5, 0.5]], "relaxed_in": "AM05", "starting_structure": "a measured one from the Crystallography Open Database", "before_relaxation": {"space_group": "Fm-3m", "cell": {"a": 4.87}, "sites": [["Ho", "4a", 0, 0, 0], ["N", "4b", 0.5, 0.5, 0.5]]}}, "measured": ["Measured at an unlisted temperature: a = 4.870 Å (Child et al., Physical Review 131, 922, 1963; COD 1537714). The relaxed volume is 3.0% smaller."], "notes_on_the_results": {"notes": ["Relaxed HoN: space group Fm-3m, 2 atoms in the primitive cell, 14.00 Å³ per atom, 10.61 g/cm³", "Neighbours: Ho has 6 N at 2.41 Å and 12 Ho at 3.41 Å [HoN₆ octahedron]. N has 6 Ho at 2.41 Å.", "Formation energy: −1.773 eV per atom, from hcp Ho (space group P6_3/mmc) and N₂ molecules.", "Magnetism: no moments. No lower state came from starting with parallel spins. Ho's 4f moment is left out, since its 4f electrons are held in the core.", "Band gap (AM05): none, as the valence and conduction bands overlap, by at least 0.06 eV. The density of states at the Fermi level, averaged over about 0.1 eV, is under 0.02 per eV per atom."]}, "run_times": {"this_calculation": ["VASP, AM05 single point, 3 runs (2 atoms, light settings): from 8 s (6×6×6 k-mesh, spin-polarised) to 11 s (11×11×11 k-mesh) on 16 vCPUs, summing to 28 s.", "The learned potential PET-OMat, finite-difference Hessian to precondition DFT's relaxation, 2 runs (2 atoms): 7 s each on 4 vCPUs (AMD EPYC).", "VASP, AM05 relaxation, 2 runs (2 atoms, 3 steps): 20 s (12×12×12 k-mesh) and 21 s (16×16×16 k-mesh) on 16 vCPUs.", "VASP, AM05 single point with band energies (2 atoms, 12×12×12 k-mesh, bands at 534 k-points): 18 s on 16 vCPUs (Intel Xeon).", "Together these used 24 vCPU-minutes."]}}